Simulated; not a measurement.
{"title": "Selective deposition: MoF₆ [molybdenum hexafluoride] on a layer of the inhibitor SiMe₂(NMe₂)₂ [bis(dimethylamino)dimethylsilane] on bare Mo(110)", "layer": {"each_molecule_binds_by": "SiMe₂(NMe₂)₂ → SiC₆H₁₇N₂* + ½ H₂", "molecules_in_the_full_cell": 3, "molecules_per_nm2": 2.0, "note": "The layer is taken as given here, whether or not it would form and last at a process's temperature."}, "notation": "A star marks what is bound to the surface, and an inhibitor's group is written as its formula in square brackets.", "series": [{"series": "Selective deposition: MoF₆ [molybdenum hexafluoride] on a layer of SiMe₂(NMe₂)₂ [bis(dimethylamino)dimethylsilane] on each surface", "what_changes": "the surface"}, {"series": "Selective deposition: each precursor on a layer of SiMe₂(NMe₂)₂ [bis(dimethylamino)dimethylsilane] on bare Mo(110)", "what_changes": "the precursor"}, {"series": "Selective deposition: MoF₆ [molybdenum hexafluoride] on a layer of each inhibitor on bare Mo(110)", "what_changes": "the inhibitor"}], "method": {"slab": "The slab was cut from the bulk crystal, with 4 atomic layers. The lowest 2 are held at the bulk's places. Its pattern was then repeated in a wider cell. Learned potentials proposed the layer's packing. For this record DFT relaxed all but the 44 held atoms of the slab's 166 (Mo₈₈Si₃C₁₈H₅₁N₆), in a periodic cell of 12.96 by 13.34 Å at 117° (1.54 nm²) that is 27.5 Å high. Those atoms and that height are the full layer's.", "dft": "Plane-wave PAW DFT, with a cutoff of 570 eV (around which the plane waves fade out), a 2×2 mesh of k-points shifted from Γ by 0.5 and 0.5 of a step, Gaussian smearing of 0.2 eV and a dipole correction. Each gas is one molecule in a box, at the same cutoff. Structures were converged on r²SCAN+rVV10's own forces, to 0.05 eV/Å, or at worst 0.1, unless a doubt says otherwise, by our optimiser, in which a learned potential only chooses the next point. Each energy is then a single point with a search for lower electronic states, magnetic ones included. The values in optB88-vdW and rev-vdW-DF2 are such single points on r²SCAN+rVV10's structures, and not those methods' own minima or saddles.", "search": "The structures were proposed by the potential PET-MAD (PET-MAD-S 1.6, learned from r²SCAN without spin), with D3(BJ) added. For binding, the whole precursor was dropped on the layer from up to 32 starts, and the lowest were briefly annealed with the layer. A reaction's own start counts as bound too, unless the potential's way in to it has a hump that would hinder it. A lower start behind such a hump is noted, or listed as a reaction if it binds by over 1.8 eV. Each search's energies count from the lowest, in DFT, of a few forms of the layer alone, among them any lower one that it had itself made. These reactions were searched, unless a note says otherwise: the sort that is fastest on the clean face and up to two others, at the roomiest places that the layer leaves, and the likeliest of a few sorts of attack on the inhibitor. For each, the precursor was lowered into the layer from up to 32 starts, held with its bonds half made, and annealed. The lowest structures were climbed to saddles, or scanned along those bonds. Where the top was low, the precursor was also drawn back out by stages, to look for a higher point on its way in. DFT then converged the best path's top and its products, but didn't follow the path between them. A saddle has a negative curvature in DFT along the reacting bonds, and may have soft unstable motions besides. Where none was reached, the top is a structure that springs held, without the springs' energy, which can lie above or below the true saddle. Where the way in has a top too, the values are for the one whose free energy at 500 K is estimated to be higher, and each rate takes whichever is higher by its own method and temperature. A second learned potential also annealed some of the best structures, and its structure is used where DFT found that clearly lower. A lower pose or path, or another reaction altogether, may exist.", "states": "All of these are r²SCAN+rVV10's, unless a key names another method. An atom's number is its place in the cell, and a bonded neighbour is any atom within about 1.3 times the sum of the covalent radii, which at a saddle can be a mere contact. Energies count from the surface before the step, with any arriving gas far away. Atoms' moments are Hirshfeld's. The dipole is the whole cell's, and is positive where its positive end is on top. The room above a site is the mean distance to the inhibitors' nearest heavy atom from points 1.5, 3 and 4.5 Å above it, each counted up to 6 Å. Positions are those of the precursor and the atoms that hold it, with the vacuum along +z.", "rates": "Rates are by transition-state theory, from each named method's energies on r²SCAN+rVV10's structures, with a value for each temperature. The spread is the range of the methods' logarithms. rev-vdW-DF2 and optB88-vdW are close kin, so their agreement shows little. Gases are ideal, with their translation, rigid rotation, symmetry number and spin. Vibrations from the clean face are r²SCAN+rVV10's harmonic ones for the same sort of state without the inhibitor, so they leave out any entropy that crowding takes. Estimated vibrations come from a rule of ours, which turns a gas's rigid motions into soft vibrations and is fitted to calculated ones, so their prefactors are only typical ones. On 919 calculated states, most of them outside that fit, it misses the free energy's thermal part by 12% on average (about 13-fold in a rate at 280 °C), and by far more with bulky ligands, so it's shifted to match a like calculated state where there is one. Every site is taken to cover 0.2 nm², to match the calculated one, to ignore its neighbours and to trap each molecule that strikes it while it's empty. Desorption follows from that by detailed balance. “At once” marks a constant over kT/h, about 10¹³ s⁻¹, where this theory fails and no spread is given. A reaction's rate is how fast an unreacted site is converted for good, if that were its only reaction. A product can fall back until its by-product leaves, or until a further step uses it up, which is assumed to take a second. Only the time that a site spends unreacted is counted, so a rate can exceed that step's. A reaction with no barrier, whose product lies below the bound molecule, is taken straight from the gas, with no wait as that molecule, so its rate is an upper limit. The rate includes the wait for a molecule, so it can't exceed the collisions, and methods that all reach that limit may still differ on the barrier. Tunnelling, other conformers and a weakly bound molecule's free gliding are left out, so the spread isn't the whole error. These are single steps on an ideal face, and not rates of growth."}, "known_errors": ["This method's transition states missed our check against measurements: r²SCAN+rVV10 put 18 of 19, mostly of small molecules on silicon and metals, lower against the gas than experiments do, and was off by 0.38 eV on average (76% of their mean size, or 3.7 decades in a rate at 250 °C), and rev-vdW-DF2 by 0.30 eV (59%). A second check judged r²SCAN+rVV10's mean errors by pass marks that we fixed beforehand. Its measurements are mostly of small molecules, and its desorptions mostly of weakly bound ones, near 200 K. The 55 free-energy barriers to desorption from metals were 22% off, mostly too high, which passes, but is no better than guessing one value for all (rev-vdW-DF2 was 30% off, mostly too low, and misses). Without Au and Ag r²SCAN+rVV10's error is 32%, which would miss. The 31 on bare oxides and graphite were 18% off, which passes (rev-vdW-DF2 was 29% off, and misses). The 20 prefactors of desorption were 1.5 decades off, mostly too high, which only just passes, but is no better than guessing one value for all. The 16 free-energy barriers to a first reaction on metals were 26% off, mostly too low, which misses (rev-vdW-DF2 was 26% off, mostly too low, and misses). The 14 free-energy barriers to a layer's decomposition on metals were 51% off, mostly too high, which misses, and is no better than guessing one value for all (rev-vdW-DF2 was 50% off, and misses). The worst was four times too high, in a perfect layer that left its fragments no free site, and 3 more layers gave no value. The 10 chances that a precursor reacts at a collision were 4.2 decades off, too high in 8, which misses, and is no better than guessing one value for all (rev-vdW-DF2 was 4.0 decades off, too high in 8, and misses). About half of those references are our estimates from the dose that saturates a face, whereas the calculation is for its best site. The 12 chances that H₂ or CH₄ reacts at a collision with a metal were 1.6 decades off, too high in 12, which passes (rev-vdW-DF2 was 1.0 decades off, too high in 10, and passes). The 43 full layers' densities were 27% off, which misses. On metals the outcome was right for 42 of 43 molecules that react on heating, and 18 of 27 that leave whole, which misses. Another 5 of its slowest cases hadn't ended. No rate was checked for a precursor of Mo, Ru or Hf, on a native oxide, or for any precursor on a layer.", "The layer is one packing in a small periodic cell, on an ideal slab, and a missing molecule repeats in every cell. A real layer has a range of gaps, and boundaries and dirt, and can spread aside to make room. A co-reactant can also change it, as by hydrolysing a silane's remaining ligands. So these numbers don't say whether a real film grows. No barrier in a layer has been checked against a measurement.", "Forty cases on layers were searched again, from another seed and with twice the effort. In r²SCAN+rVV10, 76 bound states moved by 0.06 eV on average (5% of the binding), and three were lower by 0.2 to 0.9 eV. 126 reactions' tops moved by 0.15 eV (13% of their mean distance from the gas's level): 12 were lower by 0.2 to 1.3 eV, and 14 higher by 0.2 to 1.0. So the fastest rate at 250 °C moved over a hundredfold on 17 of 75 faces. Both searches share their potentials and their rules for sites, and can miss the same path.", "Outside the rates, energies are electronic ones, extrapolated to no smearing, with no zero-point, thermal or entropy terms and no spin–orbit coupling. They hold for this slab and coverage, and the slab's size wasn't varied for this case.", "These are calculated steps on ideal slabs, and no forecast of whether or where a film grows, even where the methods agree. A rule that we built on such steps called 22 of 50 published cases of selective deposition rightly (44%), where always saying “no selectivity” gets 25."], "on_the_full_layer": {"the_layer_alone": {"room_above_the_roomiest_site_Å": 2.1, "work_function_eV": 2.4, "dipole_e_Å": 2.09}, "binding": {"doubts": ["Some of these results are doubtful; see the notes after them."], "value": {"quantity": "adsorption energy of the whole precursor, which is negative where it binds", "eV": {"r²SCAN+rVV10": -2.65, "optB88-vdW": -2.44, "rev-vdW-DF2": -2.18}, "agreement": "The slab's 3 methods with dispersion agree on the sign, and span 0.47 eV, or 18% of r²SCAN+rVV10's value."}, "held_by": "the charge that it has traded with the surface, with no bond or hydrogen bond, going by distances", "shortest_distances_Å": {"its F to an inhibitor's H": 2.13}, "height_of_its_Mo_above_the_undisturbed_layer's_highest_heavy_atom_Å": 0.8, "bader_charge_of_the_bound_molecule_e": -1.09, "notes_on_the_results": {"doubts": ["The bound precursor is partly or wholly an ion, with no bond to the face or the layer. Such ions repel, so this binding holds only for about one to a cell, and doesn't show that they would fill the sites. No hybrid checked that transfer of charge, which semilocal functionals tend to overstate."]}}, "reactions": [{"sort": "a reaction in which its Mo–F bond parts", "equation": "MoF₆ → MoF₄* + F* + F*", "outcome": "No barrier to the change of bonds was calculated, since in the learned potential this path's top lay over 0.4 eV under the gas, and the precursor didn't stay whole at its start.", "doubts": ["Some of these results are doubtful; see the notes after them."], "values": [{"quantity": "reaction energy with all the products on the surface, from the layer and the gas apart", "eV": {"r²SCAN+rVV10": -4.5, "optB88-vdW": -3.78, "rev-vdW-DF2": -3.4}, "agreement": "The slab's 3 methods with dispersion agree on the sign, and span 1.10 eV, or 24% of r²SCAN+rVV10's value."}], "notes": ["In rev-vdW-DF2 the atoms' moments differ much from r²SCAN+rVV10's in the products on the surface."], "states": [{"state": "the products on the surface", "energy_eV": -4.5, "lengths_Å": {"Mo167–F170": 3.04, "F170–Mo73": 2.06, "Mo167–Mo67": 2.98, "Mo167–F168": 4.26}, "height_of_its_Mo_above_the_undisturbed_layer's_highest_heavy_atom_Å": -3.0, "bonded_neighbours_Å": {"Mo67": "F171 2.20, 11 Mo at 2.64 to 3.13", "Mo73": "F170 2.06, 10 Mo at 2.57 to 3.23", "Mo167": "F173 1.92, F171 2.00, F169 2.05, F172 2.14, Mo70 2.45, Mo69 2.58, Mo67 2.98", "F170": "Mo73 2.06, Mo72 2.30, Mo69 2.32"}, "bader_charges_e": {"Mo67": 0.25, "Mo73": 0.26, "Mo167": 1.4, "F170": -0.75}, "moments_muB": {"cell": 0.72, "Mo67": -0.03, "Mo73": 0.0, "Mo167": 0.75, "F170": 0.0}, "work_function_eV": 3.0, "dipole_e_Å": 1.56}], "positions_Å": {"the products on the surface": "Mo67 6.15 6.42 12.65; Mo69 3.92 8.52 12.79; Mo70 3.37 5.88 12.59; Mo72 1.56 10.79 12.69; Mo73 1.05 8.02 12.54; Mo75 5.79 3.81 12.48; Mo76 -0.80 12.91 12.58; Mo80 3.02 3.24 12.84; Mo167 4.06 6.84 14.74; F168 4.86 2.71 14.04; F169 4.66 8.80 14.92; F170 2.03 9.00 14.06; F171 5.91 6.09 14.81; F172 3.33 4.83 14.56; F173 2.68 7.15 16.02"}, "notes_on_the_results": {"doubts": ["The search moved inhibitors by up to 4.3 Å across the face, and the energies include that. No barrier to those moves was calculated, so the layer may block more than this shows."]}}], "not_searched": ["No further reaction was searched, since in the learned potential the precursor reacts freely with the face itself."], "rates": {"celsius": [250, 400, 550], "gas_pressure_Pa": 10, "log10_collisions_with_a_site_per_second": [4.2, 4.1, 4.1], "the_whole_molecule": {"vibrations": "estimated", "entropy_of_adsorption_J_per_mol_K_at_400_C_and_1_bar": -142, "desorption": {"log10_prefactor_per_second_at_400_C": 15.3, "arrhenius_activation_energy_eV_at_400_C": {"r²SCAN+rVV10": 2.5, "rev-vdW-DF2": 2.03, "optB88-vdW": 2.29}, "log10_rate_constant_per_second": {"r²SCAN+rVV10": [-8.8, -3.4, 0.0], "rev-vdW-DF2": [-4.3, 0.1, 2.9], "optB88-vdW": [-6.8, -1.9, 1.3], "spread": [4.5, 3.5, 2.9]}}, "log10_share_of_sites_taken_if_it_did_not_react": {"r²SCAN+rVV10": [0.0, 0.0, 0.0], "rev-vdW-DF2": [0.0, 0.0, 0.0], "optB88-vdW": [0.0, 0.0, 0.0], "spread": [0.0, 0.0, 0.0]}}, "reactions": [{"equation": "MoF₆ → MoF₄* + F* + F*", "note": "No barrier was found on the path to its product, so its rate is an upper limit.", "vibrations": "from the clean face and estimated", "log10_chance_that_a_colliding_molecule_reacts_before_it_leaves": {"r²SCAN+rVV10": [0.0, 0.0, 0.0], "rev-vdW-DF2": [0.0, 0.0, 0.0], "optB88-vdW": [0.0, 0.0, 0.0], "spread": [0.0, 0.0, 0.0]}, "log10_rate_per_site_per_second": {"r²SCAN+rVV10": [4.2, 4.1, 4.1], "rev-vdW-DF2": [4.2, 4.1, 4.1], "optB88-vdW": [4.2, 4.1, 4.1], "spread": [0.0, 0.0, 0.0]}}]}}, "on_the_layer_with_one_molecule_missing": {"the_layer_alone": {"room_above_the_roomiest_site_Å": 4.3, "work_function_eV": 2.73, "dipole_e_Å": 1.81}, "binding": {"value": {"quantity": "adsorption energy of the whole precursor, which is negative where it binds", "eV": {"r²SCAN+rVV10": -5.05, "optB88-vdW": -4.53, "rev-vdW-DF2": -4.27}, "agreement": "The slab's 3 methods with dispersion agree on the sign, and span 0.78 eV, or 15% of r²SCAN+rVV10's value."}, "held_by": "bonding of its Mo to the face's Mo and bonding of its F to the face's Mo", "shortest_distances_Å": {"its F to the face's Mo": 2.17, "its Mo to the face's Mo": 2.42}, "height_of_its_Mo_above_the_undisturbed_layer's_highest_heavy_atom_Å": -2.7, "bader_charge_of_the_bound_molecule_e": -2.36}, "reactions": [{"sort": "a reaction in which its Mo–F bond parts", "equation": "MoF₆ → MoF₄* + F* + F*", "outcome": "No barrier to the change of bonds was calculated, since in the learned potential this path's top lay over 0.4 eV under the gas, and the precursor didn't stay whole at its start.", "values": [{"quantity": "reaction energy with all the products on the surface, from the layer and the gas apart", "eV": {"r²SCAN+rVV10": -6.19, "optB88-vdW": -5.48, "rev-vdW-DF2": -5.25}, "agreement": "The slab's 3 methods with dispersion agree on the sign, and span 0.94 eV, or 15% of r²SCAN+rVV10's value."}], "states": [{"state": "the products on the surface", "energy_eV": -6.19, "lengths_Å": {"Mo141–F144": 4.06, "F144–Mo85": 2.14, "Mo141–Mo70": 2.82, "Mo141–F142": 3.88}, "height_of_its_Mo_above_the_undisturbed_layer's_highest_heavy_atom_Å": -2.7, "bonded_neighbours_Å": {"Mo70": "F143 2.12, 11 Mo at 2.62 to 3.20", "Mo85": "F144 2.14, 10 Mo at 2.63 to 3.19", "Mo141": "F145 1.92, F143 2.02, F146 2.03, F147 2.06, Mo75 2.52, Mo70 2.82, Mo80 2.94, Mo67 3.06", "F144": "Mo85 2.14, Mo74 2.16"}, "bader_charges_e": {"Mo70": 0.25, "Mo85": 0.23, "Mo141": 1.41, "F144": -0.75}, "moments_muB": {"cell": 1.01, "Mo70": -0.04, "Mo85": 0.0, "Mo141": 0.93, "F144": 0.0}, "work_function_eV": 3.18, "dipole_e_Å": 1.42}], "positions_Å": {"the products on the surface": "Mo67 6.09 6.47 12.75; Mo70 3.36 6.02 12.59; Mo74 0.78 5.38 12.56; Mo76 5.36 1.12 12.64; Mo80 3.07 3.25 12.63; Mo81 2.67 0.53 12.62; Mo85 0.34 2.70 12.60; Mo141 4.62 4.64 14.71; F142 4.01 0.83 14.26; F143 3.14 6.02 14.70; F144 0.63 4.04 14.25; F145 5.50 3.82 16.21; F146 3.13 3.26 14.80; F147 5.80 6.31 14.92"}}, {"sort": "the reaction of a pose as DFT relaxed it", "equation": "MoF₆ → its products* (Mo–F parted)", "outcome": "A pose that the learned potential had reached from the gas, with springs keeping the precursor whole, reacted as DFT relaxed it. No barrier before that pose was searched for.", "values": [{"quantity": "reaction energy with all the products on the surface, from the layer and the gas apart", "eV": {"r²SCAN+rVV10": -6.11, "optB88-vdW": -5.48, "rev-vdW-DF2": -5.22}, "agreement": "The slab's 3 methods with dispersion agree on the sign, and span 0.89 eV, or 15% of r²SCAN+rVV10's value."}], "states": [{"state": "the products on the surface", "energy_eV": -6.11, "height_of_its_Mo_above_the_undisturbed_layer's_highest_heavy_atom_Å": -2.7, "bonded_neighbours_Å": {"Mo141": "F145 1.90, F146 2.01, F147 2.04, F142 2.05, Mo70 2.41, Mo80 2.95, Mo75 3.00, Mo67 3.18"}, "bader_charges_e": {"Mo141": 1.45}, "moments_muB": {"cell": 0.9, "Mo141": 0.85}, "work_function_eV": 3.13, "dipole_e_Å": 1.46}]}], "not_searched": ["No further reaction was searched, since in the learned potential the precursor reacts freely with the face itself."], "note_on_the_rates": "The bound precursor hardly leaves at these temperatures, so its metal is taken up however slowly it then reacts.", "rates": {"celsius": [250, 400, 550], "gas_pressure_Pa": 10, "log10_collisions_with_a_site_per_second": [4.2, 4.1, 4.1], "the_whole_molecule": {"vibrations": "estimated", "entropy_of_adsorption_J_per_mol_K_at_400_C_and_1_bar": -159, "desorption": {"log10_prefactor_per_second_at_400_C": 16.2, "arrhenius_activation_energy_eV_at_400_C": {"r²SCAN+rVV10": 4.94, "rev-vdW-DF2": 4.17, "optB88-vdW": 4.42}, "log10_rate_constant_per_second": {"r²SCAN+rVV10": [-31.4, -20.8, -14.1], "rev-vdW-DF2": [-23.9, -15.0, -9.3], "optB88-vdW": [-26.4, -16.9, -10.9], "spread": [7.5, 5.8, 4.8]}}, "log10_share_of_sites_taken_if_it_did_not_react": {"r²SCAN+rVV10": [0.0, 0.0, 0.0], "rev-vdW-DF2": [0.0, 0.0, 0.0], "optB88-vdW": [0.0, 0.0, 0.0], "spread": [0.0, 0.0, 0.0]}}, "reactions": [{"equation": "MoF₆ → MoF₄* + F* + F*", "note": "No barrier was found on the path to its product, so its rate is an upper limit.", "vibrations": "from the clean face and estimated", "log10_chance_that_a_colliding_molecule_reacts_before_it_leaves": {"r²SCAN+rVV10": [0.0, 0.0, 0.0], "rev-vdW-DF2": [0.0, 0.0, 0.0], "optB88-vdW": [0.0, 0.0, 0.0], "spread": [0.0, 0.0, 0.0]}, "log10_rate_per_site_per_second_if_it_were_the_only_reaction": {"r²SCAN+rVV10": [4.2, 4.1, 4.1], "rev-vdW-DF2": [4.2, 4.1, 4.1], "optB88-vdW": [4.2, 4.1, 4.1], "spread": [0.0, 0.0, 0.0]}}, {"equation": "MoF₆ → its products* (Mo–F parted)", "note": "No barrier was found on the path to its product, so its rate is an upper limit.", "vibrations": "estimated", "log10_rate_per_site_per_second_if_it_were_the_only_reaction": {"r²SCAN+rVV10": [4.2, 4.1, 4.1], "rev-vdW-DF2": [4.2, 4.1, 4.1], "optB88-vdW": [4.2, 4.1, 4.1], "spread": [0.0, 0.0, 0.0]}}]}}, "run_times": ["annealing of the layer with the learned potential PET-MAD and D3(BJ), 2 runs (140 to 166 atoms): 436 to 568 s each on 16 vCPUs (AMD EPYC).", "search for the precursor's poses on the layer with the learned potential PET-MAD and D3(BJ), 2 runs (147 to 173 atoms): 673 to 910 s each on 16 vCPUs (AMD EPYC, Intel Xeon).", "search for the precursor's reaction in the layer with the learned potential PET-MAD and D3(BJ), 2 runs (147 to 173 atoms): 2,138 to 4,606 s each on 16 vCPUs (AMD EPYC, Intel Xeon).", "r²SCAN+rVV10 relaxation of a molecule in the DFT code, with the learned potential PET-MAD choosing the steps (7 atoms): 32 s on 8 vCPUs (AMD EPYC).", "r²SCAN+rVV10 single point of a molecule in the DFT code, with a search for lower electronic states (7 atoms): 32 s on 8 vCPUs (AMD EPYC).", "r²SCAN+rVV10 relaxation, with the learned potential PET-MAD choosing the steps, 7 runs (140 to 173 atoms): 80 to 2,401 s each on 16 vCPUs (AMD EPYC, Intel Xeon).", "anneals by molecular dynamics, and relaxations with a learned potential, and not DFT, 2 runs (147 to 173 atoms): 154 to 185 s each on one shared H100.", "r²SCAN+rVV10 single point, with a search for lower electronic states, 7 runs (140 to 173 atoms): 1,665 to 8,695 s each on 16 vCPUs (AMD EPYC, Intel Xeon).", "r²SCAN+rVV10 relaxation, with the learned potential PET-MAD choosing the steps, 4 runs (147 to 173 atoms): 655 to 3,806 s each on 32 vCPUs (Intel Xeon).", "r²SCAN+rVV10 single point, with a search for lower electronic states, 4 runs (147 to 173 atoms): 546 to 1,507 s each on 32 vCPUs (AMD EPYC, Intel Xeon).", "rev-vdW-DF2 single point, with a search for lower electronic states, 3 runs (140 to 166 atoms): 563 to 1,279 s each on 16 vCPUs (AMD EPYC, Intel Xeon).", "optB88-vdW single point, with a search for lower electronic states, 3 runs (140 to 166 atoms): 470 to 1,894 s each on 16 vCPUs (AMD EPYC, Intel Xeon).", "rev-vdW-DF2 single point of a molecule in the DFT code, with a search for lower electronic states (7 atoms): 16 s on 8 vCPUs (AMD EPYC).", "optB88-vdW single point of a molecule in the DFT code, with a search for lower electronic states (7 atoms): 19 s on 8 vCPUs (AMD EPYC).", "rev-vdW-DF2 single point, with a search for lower electronic states, 4 runs (147 to 173 atoms): 310 to 805 s each on 32 vCPUs (AMD EPYC, Intel Xeon).", "optB88-vdW single point, with a search for lower electronic states, 4 runs (147 to 173 atoms): 492 to 1,039 s each on 32 vCPUs (Intel Xeon)."]}